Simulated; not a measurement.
{"formula": "CaAuZnSi2", "space_group": "I-4m2", "property": "Mössbauer parameters", "of": {"nucleus": "197Au"}, "method": {"name": "r²SCAN", "program": "dft", "known_error": "Those of linear gold(I) were 11 to 38% too small, and those of square-planar gold(III) up to 1.9 mm/s off, most of all where the measured one is near zero."}, "notes": ["Spin–orbit coupling is left out, which can move the gradients at and beside Au. In our tests it moved some heavy elements' by next to nothing, and Bi's in Bi₂Se₃ by over half.", "The line was fitted to shifts from −1.47 to +2.45 mm/s, so one outside that range may be further off."], "values": {"sites": {"Au": {"isomer_shift_mm_per_s": null, "quadrupole_splitting_mm_per_s": -1.32, "Vzz_1e21_V_per_m2": -12.5, "asymmetry": 0, "Vzz_axis": "along c"}}}, "structure": {"cell": {"a": 4.19, "c": 10.347}, "sites": [["Ca", "2a", 0, 0, 0], ["Au", "2c", 0, 0.5, 0.25], ["Zn", "2d", 0, 0.5, 0.75], ["Si", "4e", 0, 0, 0.3879]], "relaxed_in": "r²SCAN", "starting_structure": "a calculated one from the Open Quantum Materials Database"}, "ground_state": {"method": "r²SCAN", "program": "dft", "energy_above_hull_meV_per_atom": 10, "magnetic_order": "none"}, "notes_on_the_results": {"notes": ["The parameters are for atoms at rest. Velocities are for the γ ray of 77.3 keV. The splitting has the sign of eQVzz, for the ground level's tabulated quadrupole moment Q of +547 mb (Stone, IAEA, INDC(NDS)-0833, 2021).", "At Au the isomer shift comes out as +2.80 mm/s.", "By Löwdin's projections in the DFT code, Au's d orbitals hold 9.60 electrons, and dxy + dx²−y² − (dxz + dyz)/2 − dz² is +0.03, with z along the axis of Vzz. These counts move charge from anions to cations, so they compare only between sites with like neighbours, and to about 0.03 electron. A positive imbalance makes Vzz more positive, but uneven p orbitals, which aren't counted, often outweigh it.", "The isomer shift is against a source in Pt, from the density at the nucleus by a straight line that is fitted to the measured shifts of 12 sites. It misses those by nearly a fifth of their range, so the shift isn't given as a value."]}, "run_times": {"this_property": ["r²SCAN single point with electric field gradients (5 atoms, 4,608 k-points): 25 s on 4 vCPUs (Intel Xeon).", "r²SCAN single point with electric field gradients on a coarser k-mesh as a check (5 atoms, 2,025 k-points): 11 s on 4 vCPUs (AMD EPYC).", "r²SCAN single point (5 atoms, 972 k-points): 15 s on 4 vCPUs (AMD EPYC).", "Together these used 3.4 vCPU-minutes."]}}